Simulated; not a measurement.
{"subject": "A step of wet etching: the Si–Si bond of Si(OH)–Si at a corner of a ten-atom cage cut from silicon and capped with H, as on a (111) face, attacked in water by water, helped by NH₃, with 3 further water molecules", "context": "The cluster is a free molecule that stands for one site of silicon, with no lattice to hold it. The etchant is met in ammonia and the SC-1 clean. Clusters and etchants are crossed systematically, so this needn't be a workable etch, and one step's rate isn't a film's etch rate.", "cluster_smiles": "O[Si:1]12[SiH2][SiH]3[SiH2][SiH]([SiH2][SiH]([SiH2]3)[SiH2:2]1)[SiH2]2", "etchant_smiles": "[OH2:3].N", "numbered_atoms": "1 is the centre, 2 leaves it, and 3 or an atom like it attacks. Protons on N, O, S and halogens are free to move, so the names are of the starting forms.", "total_charge": 0, "method": {"search": "A learned potential (OrbMol-v2), with a correction for the solvent that we fitted to DFT, searched at random for the complexes, intermediates and saddles, with protons passing directly or by way of the other molecules. It kept only paths on which the named etchant breaks the named bond, though a water may bind the centre too, and which leave the cluster's other bonds whole. So an attack by another of the molecules, on another bond or on a capping group may be faster. Most of that search ran on a quicker network that we taught to copy the potential, which then refined the lowest. All structures are closed shells, so no path by way of radicals, or of the solid's own electrons and holes, was searched.", "structures_and_vibrations": "B3LYP-D4 in PySCF, in a C-PCM continuum of water with SMD's radii (but at least 2 Å for metals), then converged the lowest candidates, followed each saddle downhill to both its ends by relaxations in short steps, and gave the vibrations, by differences of its forces. Its basis is def2-SVP on H to F, and def2-TZVP on heavier atoms without the main groups' f functions, with diffuse functions on N, chalcogens and halogens. Every structure, vibration and energy here is from DFT or beyond. ", "energies": "Final energies are single points by PySCF, in the def2-TZVPD basis with density fitting, in SMD's continuum of water at 25 °C, with SMD18's radii for Br and I and at least 2 Å for each metal. Elements past Kr have def2's scalar-relativistic core potentials, and there is no other relativity, no spin–orbit coupling and no counterpoise correction. The second continuum is C-PCM, with 1.2 times the van der Waals radii (1.32 Å for H, and at least 2.4 Å for metals) and no surface tensions. The values in a vacuum are on the same structures. There most ions with two or more negative charges don't bind their last electrons, which only the basis holds in. CCSD(T) is a composite estimate of its basis limit in a vacuum, with ωB97M-V's solvation energy added: Hartree–Fock in quadruple zeta, MP2's correlation extrapolated from triple and quadruple zeta (both by PySCF), and Psi4's DLPNO-CCSD(T) less its local MP2 in triple zeta, with its normal cut-offs, but for a tight one on pairs and looser ones on triples. The bases are jun-cc-pV(n+d)Z for H, B to F and Al to Cl, cc-pwCVnZ for the d block, and aug-cc-pwCVnZ less its highest diffuse shell for the heavier p block, with core potentials from Cu on. The d block's outer cores and the heavier p block's d shells are correlated, and other cores are frozen. On 14 small reactions of ours, the local approximation was 0.014 eV (0.6% of their mean size) from canonical CCSD(T) on average, and at most 0.04 eV (3%), and bound every complex a little too weakly.", "charges_and_bond_orders": "Charges, Wiberg's bond orders (both in intrinsic atomic orbitals) and frontier levels are ωB97M-V's in SMD. Atoms are numbered by their lines in that point's own structure, and angles are in degrees.", "free_energies": "A free energy adds to each method's energy the zero-point and thermal terms of a rigid rotor and harmonic oscillator, with Grimme's free-rotor entropy for soft modes, at 1 mol/L. Each state is the lowest arrangement that was found for it, with no symmetry number or entropy of conformers, so values are for one bond. Changes of conformer and of hydrogen bonds, the moves of protons away from an intermediate's centre or within the reactants' and products' complexes, and a metal's uptake of water are all taken to be fast.", "barriers_and_rates": "The barrier is the largest rise in free energy along the path, from the separate reactants, their complex, or any intermediate that is reached before that rise's top. B3LYP-D4, with estimated thermal terms, judges which minima off the path are so reached. But where such a minimum seemed deep enough to raise the barrier, and its way in lay within about 30 kJ/mol of that top, ωB97M-V at 25 °C settles it for all methods. Every method's barrier is along the path that is lowest by ωB97M-V, which needn't be its own lowest. Rates are Eyring's, with no tunnelling or recrossing. The continuum is that of pure water at 25 °C at every temperature, which is a rough stand-in for a hot or concentrated bath, and its own entropy is counted in the energy. Bringing molecules together costs a gas's entropy here, so a barrier from the separate reactants probably grows too fast with temperature, by roughly 15 kJ/mol in 100 K, and these rates give no reliable activation energy."}, "known_errors": "These calculations missed their check against measurements, in every method. On 31 measured rates of molecules in water, ωB97M-V's barriers are 13 kJ/mol (17%) off on average, which is over a hundredfold in rate. It orders 49 of 53 clearly different pairs of molecules' rates rightly, but its differences are about as far off as the measured ones are large. Against 19 etch rates of Si, Ge and their compounds, each taken as one site's barrier, it's 27 kJ/mol (30%) off, and orders only 16 of 21 clear pairs rightly, so it doesn't predict selectivities. Its 22 activation energies are 30 kJ/mol (51%) too low on average. No molecule tested an oxidation, fluoride's attack on Si, or any bond of Si or Ge but Si–O, and nothing tested HfO₂, ZrO₂, a low-k film or any III–V compound but AlN. For Si–Si and Si–H bonds, ωB97M-V's barriers are 4 kJ/mol (5%) off on average against five etch rates of silicon, in baths with no oxidant. Water's own path also runs in such a bath, so a barrier above water's doesn't mean that this etchant slows the step. In our own tests, three new searches in place of the one, with an earlier and less thorough way of following them up, moved 102 barriers by 4 kJ/mol (6%) on average, 13 of them by over 10, and by at most 26. Converging and vibrating the structures again in a triple-zeta basis on every atom moved 21 smaller cases' barriers by 1.2 kJ/mol (1.4%) on average, and by at most 4. The forces leave out the grid's response. Adding it, on a finer grid, moved 34 structures' free energies by 0.3 kJ/mol on average (0.4% of a typical barrier), and by at most 3.", "separate_reactants": {"about": "The zero of every level is the cluster alone at 1 mol/L, and the etchant together with its waters at 1 mol/L, each in the continuum.", "cluster": {"centre": "Si2", "centre's_charge": 0.55, "centre's_neighbours": [{"atoms": "Si2–Si10", "group": "SiH₂(Si), which leaves", "length_ang": 2.346, "bond_order": 0.97, "charge": 0.21}, {"atoms": "Si2–O1", "group": "OH", "length_ang": 1.681, "bond_order": 0.74, "charge": -0.9, "hydrogen_bonds_accepted": 0, "angle_from_the_leaving_atom": 106}, {"atoms": "Si2–Si3", "group": "SiH₂(Si)", "length_ang": 2.354, "bond_order": 0.95, "charge": 0.19, "angle_from_the_leaving_atom": 109}, {"atoms": "Si2–Si11", "group": "SiH₂(Si)", "length_ang": 2.354, "bond_order": 0.95, "charge": 0.19, "angle_from_the_leaving_atom": 109}], "highest_filled_eV": -9.051, "lowest_empty_eV": 0.163}, "etchant_with_its_waters": {"molecules": "NH₃ + 4 H₂O", "highest_filled_eV": -10.638, "imaginary_modes_counted_as_real_per_cm": ["34i"]}}, "mechanism": "direct: no adduct of the new group was found to lie on the path", "lowest_path_found": [{"point": "the reactants' complex", "molecules": "Si₁₀H₁₅O⁻ + NH₄⁺ + 4 H₂O", "free_energy_at_25_C_kJ_per_mol": {"ωB97M-V": 19.2, "PBE0-D3(BJ)": 7.2, "r²SCAN-D4": 3.1, "LC-ωPBE-D3(BJ)": 15.8, "ωB97M-V in C-PCM": 20.7}, "energy_without_thermal_terms_by_ωB97M-V_kJ_per_mol": -48.5, "centre": "Si2", "centre's_charge": 0.61, "centre's_neighbours": [{"atoms": "Si2–Si10", "group": "SiH₂(Si), which leaves", "length_ang": 2.362, "bond_order": 0.93, "charge": 0.16}, {"atoms": "Si2–O1", "group": "O", "length_ang": 1.624, "bond_order": 0.88, "charge": -1.01, "hydrogen_bonds_accepted": 3, "angle_from_the_leaving_atom": 112}, {"atoms": "Si2–Si3", "group": "SiH₂(Si)", "length_ang": 2.363, "bond_order": 0.92, "charge": 0.15, "angle_from_the_leaving_atom": 107}, {"atoms": "Si2–Si11", "group": "SiH₂(Si)", "length_ang": 2.362, "bond_order": 0.93, "charge": 0.16, "angle_from_the_leaving_atom": 107}]}, {"point": "saddle 1", "what": "Between the two ends of its descents, Si2–O16 forms, Si2–Si10 breaks and H42 moves from O16 to N13.", "unstable_mode_per_cm": "729i", "that_mode_mostly_changes": ["N13–H42", "O16–H42"], "free_energy_at_25_C_kJ_per_mol": {"ωB97M-V": 57.3, "PBE0-D3(BJ)": 58.7, "r²SCAN-D4": 50.3, "LC-ωPBE-D3(BJ)": 65.3, "ωB97M-V in C-PCM": 59.4}, "energy_without_thermal_terms_by_ωB97M-V_kJ_per_mol": -2.8, "centre": "Si2", "centre's_charge": 0.74, "centre's_neighbours": [{"atoms": "Si2–Si10", "group": "SiH₂(Si), which leaves", "length_ang": 2.495, "bond_order": 0.74, "charge": 0.04}, {"atoms": "Si2–O1", "group": "OH", "length_ang": 1.705, "bond_order": 0.68, "charge": -0.88, "hydrogen_bonds_accepted": 1, "angle_from_the_leaving_atom": 85}, {"atoms": "Si2–Si3", "group": "SiH₂(Si)", "length_ang": 2.356, "bond_order": 0.92, "charge": 0.17, "angle_from_the_leaving_atom": 93}, {"atoms": "Si2–Si11", "group": "SiH₂(Si)", "length_ang": 2.362, "bond_order": 0.92, "charge": 0.16, "angle_from_the_leaving_atom": 93}, {"atoms": "Si2–O16", "group": "OH₂", "length_ang": 1.962, "bond_order": 0.36, "charge": -0.8, "hydrogen_bonds_accepted": 0, "angle_from_the_leaving_atom": 175}], "other_changing_bonds": [{"atoms": "N13–H42", "length_ang": 1.337, "bond_order": 0.4}, {"atoms": "O16–H42", "length_ang": 1.175, "bond_order": 0.46}]}, {"point": "intermediate 1", "what": "an intermediate with the bond broken and a new group on the centre", "molecules": "Si₁₀H₁₇O₂⁻ + NH₄⁺ + 3 H₂O", "free_energy_at_25_C_kJ_per_mol": {"ωB97M-V": 40.1, "PBE0-D3(BJ)": 43.2, "r²SCAN-D4": 42.9, "LC-ωPBE-D3(BJ)": 55.4, "ωB97M-V in C-PCM": 42.5}, "energy_without_thermal_terms_by_ωB97M-V_kJ_per_mol": -27.0, "centre": "Si2", "centre's_charge": 0.98, "centre's_neighbours": [{"atoms": "Si2–Si10", "group": "SiH₂(Si), which leaves", "length_ang": 3.206, "bond_order": 0.22, "charge": -0.28}, {"atoms": "Si2–O1", "group": "OH", "length_ang": 1.709, "bond_order": 0.65, "charge": -0.84, "hydrogen_bonds_accepted": 2, "angle_from_the_leaving_atom": 81}, {"atoms": "Si2–Si3", "group": "SiH₂(Si)", "length_ang": 2.34, "bond_order": 0.94, "charge": 0.17, "angle_from_the_leaving_atom": 76}, {"atoms": "Si2–Si11", "group": "SiH₂(Si)", "length_ang": 2.342, "bond_order": 0.93, "charge": 0.17, "angle_from_the_leaving_atom": 77}, {"atoms": "Si2–O16", "group": "OH", "length_ang": 1.693, "bond_order": 0.68, "charge": -0.9, "hydrogen_bonds_accepted": 1, "angle_from_the_leaving_atom": 177}]}, {"point": "saddle 2", "what": "Between the two ends of its descents, H17 moves from O1 to Si10.", "unstable_mode_per_cm": "945i", "that_mode_mostly_changes": ["O1–H17", "Si10–H17"], "free_energy_at_25_C_kJ_per_mol": {"ωB97M-V": 54.3, "PBE0-D3(BJ)": 51.7, "r²SCAN-D4": 36.8, "LC-ωPBE-D3(BJ)": 68.0, "ωB97M-V in C-PCM": 54.0}, "energy_without_thermal_terms_by_ωB97M-V_kJ_per_mol": 0.6, "centre": "Si2", "centre's_charge": 1.08, "centre's_neighbours": [{"atoms": "Si2–Si10", "group": "SiH₂(Si), which leaves", "length_ang": 4.154, "bond_order": 0, "charge": -0.1}, {"atoms": "Si2–O1", "group": "OH", "length_ang": 1.643, "bond_order": 0.78, "charge": -0.93, "hydrogen_bonds_accepted": 2, "angle_from_the_leaving_atom": 40}, {"atoms": "Si2–Si3", "group": "SiH₂(Si)", "length_ang": 2.361, "bond_order": 0.92, "charge": 0.16, "angle_from_the_leaving_atom": 95}, {"atoms": "Si2–Si11", "group": "SiH₂(Si)", "length_ang": 2.371, "bond_order": 0.91, "charge": 0.14, "angle_from_the_leaving_atom": 86}, {"atoms": "Si2–O16", "group": "OH", "length_ang": 1.674, "bond_order": 0.75, "charge": -0.89, "hydrogen_bonds_accepted": 1, "angle_from_the_leaving_atom": 148}], "other_changing_bonds": [{"atoms": "O1–H17", "length_ang": 1.215, "bond_order": 0.4}, {"atoms": "Si10–H17", "length_ang": 1.861, "bond_order": 0.51}]}, {"point": "the products' complex", "molecules": "Si₁₀H₁₇O₂⁻ + NH₄⁺ + 3 H₂O", "free_energy_at_25_C_kJ_per_mol": {"ωB97M-V": -54.2, "PBE0-D3(BJ)": -39.3, "r²SCAN-D4": -55.4, "LC-ωPBE-D3(BJ)": -46.7, "ωB97M-V in C-PCM": -46.9}, "energy_without_thermal_terms_by_ωB97M-V_kJ_per_mol": -108.4, "centre": "Si2", "centre's_charge": 1.11, "centre's_neighbours": [{"atoms": "Si2–Si10", "group": "SiH₃(Si), which leaves", "length_ang": 4.556, "bond_order": 0, "charge": 0.4}, {"atoms": "Si2–O1", "group": "O", "length_ang": 1.615, "bond_order": 0.89, "charge": -1.01, "hydrogen_bonds_accepted": 3}, {"atoms": "Si2–Si3", "group": "SiH₂(Si)", "length_ang": 2.366, "bond_order": 0.9, "charge": 0.14}, {"atoms": "Si2–Si11", "group": "SiH₂(Si)", "length_ang": 2.373, "bond_order": 0.88, "charge": 0.1}, {"atoms": "Si2–O16", "group": "OH", "length_ang": 1.671, "bond_order": 0.74, "charge": -0.93, "hydrogen_bonds_accepted": 0}], "imaginary_modes_counted_as_real_per_cm": ["11i"]}], "barrier": {"at_25_C_kJ_per_mol": {"ωB97M-V": 57.3, "PBE0-D3(BJ)": 58.7, "r²SCAN-D4": 50.3, "LC-ωPBE-D3(BJ)": 68.0, "ωB97M-V in C-PCM": 59.4}, "range_over_the_methods_kJ_per_mol": 17.7, "that_range_as_percent_of_ωB97M-V's_barrier": 31, "by_ωB97M-V_it_runs": "from the separate reactants to saddle 1", "its_parts_by_ωB97M-V_kJ_per_mol": {"energy_in_a_vacuum": -21.9, "the_continuum": 19.1, "zero_point_energy": 2.0, "thermal_enthalpy": -1.6, "minus_T_times_entropy": 59.8}, "the_same_rise_by_the_structures'_B3LYP-D4_kJ_per_mol": 76.9}, "rates": [{"celsius": 25, "barrier_by_ωB97M-V_kJ_per_mol": 57.3, "log10_of_the_rate_per_second_with_1_mol_per_L_of_etchant": {"ωB97M-V": 2.8, "PBE0-D3(BJ)": 2.5, "r²SCAN-D4": 4.0, "LC-ωPBE-D3(BJ)": 0.9, "ωB97M-V in C-PCM": 2.4}, "log10_of_the_dilute_rate_constant_from_the_separate_reactants_by_ωB97M-V_L_per_mol_s": 2.8}, {"celsius": 80, "barrier_by_ωB97M-V_kJ_per_mol": 68.7, "log10_of_the_rate_per_second_with_1_mol_per_L_of_etchant": {"ωB97M-V": 2.7, "PBE0-D3(BJ)": 2.5, "r²SCAN-D4": 3.7, "LC-ωPBE-D3(BJ)": 1.1, "ωB97M-V in C-PCM": 2.4}}], "net_reaction": {"about": "That bond's reaction with the neutral reagent, between separate molecules in the continuum with no explicit water, each at 1 mol/L but for water, which is pure. Against eight measured equilibria, ωB97M-V's net reactions are 28 kJ/mol (109%) too favourable for the four in which HF replaces a borate's OH, and 6 (47%) off on average for the rest.", "smiles": "O + O[Si]12[SiH2][SiH]3[SiH2][SiH]([SiH2][SiH]([SiH2]3)[SiH2]1)[SiH2]2 >> O[Si]1(O)[SiH2][SiH]2[SiH2][SiH]([SiH3])[SiH2][SiH]([SiH2]2)[SiH2]1", "free_energy_at_25_C_kJ_per_mol": {"ωB97M-V": -58.8, "PBE0-D3(BJ)": -37.1, "r²SCAN-D4": -52.6, "LC-ωPBE-D3(BJ)": -41.7, "CCSD(T)": -49.3, "ωB97M-V in C-PCM": -61.9}, "energy_without_thermal_terms_by_ωB97M-V_kJ_per_mol": -76.6}, "other_saddles_or_held_points": {"about": "These are the structures' own B3LYP-D4 energies, with no thermal terms, above the reactants' complex. None is on the paths above.", "list": [{"between": ["the reactants' complex", "an adduct"], "is_a_saddle": true, "energy_kJ_per_mol": 69.8, "changing_bonds_ang": ["Si–O 1.92", "N–H 1.32", "O–H 1.19"]}, {"between": ["intermediate 1", "an adduct"], "is_a_saddle": false, "energy_kJ_per_mol": 79.7, "changing_bonds_ang": ["Si–Si 4.62"]}]}, "starts_in_the_search": 10294, "series": ["A bond at a corner of a ten-atom cage cut from silicon and capped with H, as on a (111) face, in which what changes is the centre's groups", "Si–Si bonds of a centre with OH in cages cut from silicon, in which what changes is the site", "M(OH)–M′ in a ten-atom cage, as on a (111) face, in which what changes is the elements", "Si(OH)–Si at a corner of a ten-atom cage cut from silicon and capped with H, as on a (111) face with each etchant"], "structures_ang": {"the separate cluster": ["O -0.204 -1.137 -3.693", "Si -0.153 -0.662 -2.081", "Si -1.852 0.890 -1.586", "Si -1.662 1.619 0.638", "Si -1.861 -0.221 2.080", "Si -0.174 -1.782 1.607", "Si 1.921 -0.771 1.915", "Si 2.133 1.068 0.473", "Si 0.438 2.621 0.945", "Si 1.940 0.347 -1.755", "Si -0.368 -2.497 -0.622", "H -1.012 -1.572 -4.009", "H -1.753 2.056 -2.509", "H -3.186 0.258 -1.796", "H -2.740 2.609 0.932", "H -3.199 -0.854 1.909", "H -1.745 0.231 3.494", "H -0.305 -2.957 2.518", "H 2.060 -0.318 3.327", "H 3.004 -1.756 1.640", "H 3.468 1.706 0.664", "H 0.571 3.803 0.047", "H 0.571 3.095 2.350", "H 3.023 -0.627 -2.067", "H 2.088 1.509 -2.676", "H 0.688 -3.506 -0.920", "H -1.691 -3.151 -0.827"], "the reactants' complex": ["O 0.397 -1.350 -0.806", "Si -0.013 0.028 -0.052", "Si -0.081 -0.232 2.296", "Si -0.673 1.751 3.405", "Si 0.887 3.428 2.895", "Si 0.940 3.775 0.575", "Si -1.189 4.458 -0.137", "Si -2.760 2.788 0.359", "Si -2.793 2.446 2.680", "Si -2.147 0.792 -0.718", "Si 1.520 1.768 -0.499", "O 1.279 -5.527 -1.670", "N 0.805 -3.677 0.427", "O -1.101 -2.441 -2.688", "O 2.648 -1.689 -2.150", "O 1.252 -3.606 -3.600", "H 1.606 -3.603 1.062", "H -1.057 -1.299 2.668", "H 1.251 -0.683 2.800", "H -0.700 1.528 4.881", "H 2.239 3.024 3.376", "H 0.520 4.693 3.592", "H 1.937 4.839 0.254", "H -1.568 5.731 0.539", "H -1.172 4.716 -1.605", "H -4.112 3.225 -0.098", "H -3.810 1.412 3.025", "H -3.181 3.707 3.374", "H -2.176 1.017 -2.194", "H -3.180 -0.244 -0.424", "H 1.602 2.018 -1.968", "H 2.890 1.372 -0.056", "H 1.314 -4.881 -2.425", "H 2.152 -5.947 -1.654", "H 0.628 -2.728 -0.046", "H 1.004 -4.404 -0.299", "H 1.813 -1.489 -1.629", "H -1.435 -1.732 -3.256", "H -0.018 -3.955 0.971", "H 2.844 -0.877 -2.640", "H -0.572 -1.977 -1.971", "H 1.851 -2.938 -3.189", "H 0.356 -3.238 -3.408"], "saddle 1": ["O 1.532 -0.514 -1.611", "Si 0.493 -0.041 -0.345", "Si 1.342 0.370 1.814", "Si -0.209 -0.032 3.534", "Si -2.267 0.956 3.000", "Si -3.178 -0.075 1.103", "Si -3.371 -2.383 1.468", "Si -1.214 -3.239 1.791", "Si -0.482 -2.342 3.827", "Si 0.212 -2.485 0.071", "Si -1.808 0.275 -0.777", "O 0.078 -0.678 -3.986", "N 3.084 2.875 -0.548", "O 0.369 2.029 -3.579", "O 3.019 1.314 -3.171", "O 0.811 1.838 -0.810", "H 2.085 0.179 -2.041", "H 1.866 1.755 2.017", "H 2.503 -0.543 2.046", "H 0.312 0.580 4.794", "H -2.076 2.413 2.744", "H -3.208 0.831 4.151", "H -4.527 0.508 0.832", "H -4.019 -3.005 0.278", "H -4.247 -2.660 2.643", "H -1.289 -4.728 1.908", "H -1.450 -2.615 4.929", "H 0.826 -2.933 4.232", "H 1.522 -3.161 0.362", "H -0.282 -3.193 -1.159", "H -2.246 -0.722 -1.802", "H -2.154 1.615 -1.340", "H 0.573 -0.802 -3.144", "H -0.787 -1.085 -3.831", "H 3.589 2.693 -1.419", "H 3.628 2.477 0.222", "H 3.042 3.887 -0.406", "H 0.096 1.117 -3.844", "H -0.125 2.642 -4.143", "H 3.345 0.813 -3.933", "H 2.173 1.713 -3.475", "H 1.872 2.321 -0.662", "H 0.565 2.034 -1.743"], "intermediate 1": ["O 1.198 -0.458 -1.868", "Si 0.278 0.339 -0.668", "Si 1.292 0.263 1.439", "Si -0.204 0.164 3.251", "Si -2.219 1.197 2.646", "Si -3.289 -0.064 0.985", "Si -3.621 -2.256 1.756", "Si -1.522 -3.218 2.145", "Si -0.630 -2.033 3.957", "Si -0.185 -2.688 0.279", "Si -2.020 0.022 -0.993", "O 0.948 0.413 -4.489", "N 3.236 2.749 -1.056", "O -0.257 2.696 -3.586", "O 3.930 0.125 -1.801", "O 0.584 1.943 -1.117", "H 1.110 -1.424 -1.845", "H 2.087 1.522 1.634", "H 2.286 -0.842 1.519", "H 0.407 0.943 4.372", "H -1.958 2.580 2.152", "H -3.105 1.317 3.840", "H -4.611 0.570 0.692", "H -4.376 -3.012 0.712", "H -4.495 -2.217 2.966", "H -1.733 -4.640 2.577", "H -1.528 -1.994 5.149", "H 0.657 -2.638 4.414", "H 1.067 -3.476 0.622", "H -0.785 -3.634 -0.748", "H -2.293 -1.173 -1.839", "H -2.559 1.188 -1.771", "H 1.103 0.059 -3.583", "H 1.832 0.563 -4.857", "H 3.679 1.832 -1.301", "H 3.551 3.057 -0.130", "H 3.486 3.459 -1.752", "H 0.135 1.906 -4.035", "H -1.216 2.595 -3.686", "H 2.989 -0.162 -1.837", "H 4.330 -0.418 -1.104", "H 2.197 2.590 -1.051", "H 0.223 2.253 -1.989"], "saddle 2": ["O 0.612 -0.583 -1.309", "Si 0.329 0.903 -0.665", "Si 1.580 1.207 1.314", "Si 0.474 0.604 3.295", "Si -1.593 1.710 3.331", "Si -2.962 0.830 1.642", "Si -3.340 -1.436 2.122", "Si -1.397 -2.749 2.206", "Si 0.160 -1.702 3.622", "Si -0.518 -3.101 0.046", "Si -2.007 1.254 -0.464", "O -0.176 -0.750 -3.918", "N 3.614 1.562 -2.435", "O -0.309 1.975 -4.090", "O 3.176 -1.157 -1.959", "O 0.928 2.068 -1.707", "H 0.145 -1.570 -0.778", "H 1.935 2.651 1.448", "H 2.862 0.453 1.192", "H 1.308 1.105 4.430", "H -1.390 3.174 3.134", "H -2.252 1.525 4.655", "H -4.281 1.532 1.678", "H -4.281 -1.991 1.104", "H -4.062 -1.475 3.429", "H -1.800 -3.993 2.941", "H -0.260 -1.858 5.047", "H 1.488 -2.375 3.503", "H 0.466 -4.219 0.315", "H -1.654 -3.859 -0.607", "H -2.712 0.446 -1.502", "H -2.288 2.688 -0.771", "H 0.096 -0.763 -2.964", "H -1.033 -1.201 -3.940", "H 3.609 0.522 -2.283", "H 4.313 2.005 -1.829", "H 3.832 1.776 -3.414", "H -1.230 2.272 -4.045", "H -0.355 0.986 -4.134", "H 3.614 -1.498 -1.165", "H 2.230 -1.009 -1.688", "H 2.659 1.913 -2.196", "H 0.467 2.130 -2.590"], "the products' complex": ["O 1.610 1.093 -1.704", "Si 0.464 1.335 -0.592", "Si 1.291 1.111 1.613", "Si -0.395 0.848 3.240", "Si -2.515 1.313 2.348", "Si -3.000 -0.190 0.612", "Si -2.981 -2.376 1.464", "Si -0.899 -2.912 2.407", "Si -0.379 -1.345 4.076", "Si 0.782 -3.000 0.773", "Si -1.431 0.012 -1.134", "O 1.015 2.129 -4.080", "N 2.255 -1.277 -2.637", "O -0.991 3.674 -3.041", "O 4.175 1.549 -1.106", "O -0.108 2.905 -0.556", "H 0.953 -1.682 0.120", "H 2.047 2.354 1.950", "H 2.255 -0.018 1.742", "H -0.136 1.774 4.383", "H -2.559 2.712 1.838", "H -3.545 1.195 3.419", "H -4.375 0.089 0.098", "H -3.302 -3.342 0.375", "H -4.025 -2.524 2.518", "H -0.981 -4.268 3.026", "H -1.383 -1.477 5.171", "H 0.959 -1.652 4.654", "H 2.082 -3.384 1.385", "H 0.441 -3.994 -0.279", "H -1.072 -1.356 -1.608", "H -2.129 0.677 -2.277", "H 0.707 1.396 -4.635", "H 1.267 1.707 -3.206", "H 1.418 -1.846 -2.803", "H 1.971 -0.305 -2.233", "H 2.862 -1.770 -1.974", "H -0.326 3.123 -3.529", "H -1.848 3.267 -3.241", "H 3.210 1.393 -1.312", "H 4.355 0.985 -0.339", "H 2.758 -1.159 -3.522", "H -0.498 3.237 -1.404"]}, "run_times": ["search by a learned potential (OrbMol-v2) plus a model of solvation (43 atoms): 1,116 s on 32 vCPUs (Intel Xeon).", "convergence of saddles, with the descents to their ends, by B3LYP-D4 in C-PCM water, in PySCF, 10 runs (43 atoms): 926 to 4,758 s each on 32 vCPUs (AMD EPYC, Intel Xeon).", "relaxation of the lowest candidates by B3LYP-D4 in C-PCM water, in PySCF, 3 runs (43 atoms): 1,080 to 1,935 s each on 32 vCPUs (AMD EPYC, Intel Xeon).", "vibrations by B3LYP-D4 in C-PCM water, in PySCF, 20 runs (27 to 43 atoms): 783 to 2,510 s each on 32 vCPUs (AMD EPYC, Intel Xeon).", "def2-TZVPD single points in PySCF, in four functionals in SMD water, and in ωB97M-V also in C-PCM and a vacuum, 9 runs (43 atoms): 1,041 to 1,573 s each on 16 vCPUs (AMD EPYC, Intel Xeon).", "search by a learned potential (OrbMol-v2) plus a model of solvation, 3 runs (16 to 30 atoms): 60 to 433 s each on 16 vCPUs (AMD EPYC, Intel Xeon).", "relaxation of the lowest candidates by B3LYP-D4 in C-PCM water, in PySCF, 2 runs (27 to 30 atoms): 78 to 766 s each on 16 vCPUs (AMD EPYC).", "relaxation of the lowest candidates by B3LYP-D4 in C-PCM water, in PySCF, 2 runs (3 to 16 atoms): 17 to 155 s each on 4 vCPUs (AMD EPYC).", "vibrations by B3LYP-D4 in C-PCM water, in PySCF, 2 runs (3 to 16 atoms): 7 to 267 s each on 4 vCPUs (AMD EPYC).", "search by a learned potential (OrbMol-v2) plus a model of solvation (3 atoms): 10 s on 4 vCPUs (AMD EPYC).", "def2-TZVPD single points in PySCF, in four functionals in SMD water, and in ωB97M-V also in C-PCM and a vacuum, 2 runs (27 to 30 atoms): 598 to 897 s each on 8 vCPUs (AMD EPYC).", "def2-TZVPD single points in PySCF, in four functionals in SMD water, and in ωB97M-V also in C-PCM and a vacuum, 2 runs (3 to 16 atoms): 18 to 152 s each on 4 vCPUs (AMD EPYC)."]}